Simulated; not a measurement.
{"formula": "Tl2Sr(TeO3)2", "space_group": "C2/m", "property": "effective masses", "method": {"name": "r²SCAN+rVV10 without spin–orbit coupling or phonons, as the bare bands' conductivity masses, averaged over each edge's carriers at 300 K", "program": "The DFT code and BoltzTraP2 26.3.1", "known_error": "In our tests against HSE06 with spin–orbit coupling, r²SCAN's mean masses were 8% off for the electrons of 12 semiconductors and 13% off for the holes of nine, which were mostly too light."}, "notes": ["The layers lie in the ab plane.", "A carrier's mass is the harmonic mean over directions.", "The distance to the next band is the least at one k-point, among the states within 0.1 eV of the edge.", "Spin–orbit coupling on its heavy atoms can change the masses markedly.", "Coordinates of k are in the reciprocal axes of the conventional cell.", "The remaining notes are on the crystal's structure and ground state.", "The gap in r²SCAN+rVV10 is typically 20 to 30% too narrow, by our tests."], "caution": "The crystal's structure or ground state is in some doubt; see the notes after the results.", "values": {"electron_mass_mₑ": 0.5, "electron_masses_by_direction_mₑ": {"along b": 0.32, "along a": 0.54, "normal to the ab plane": 1.0}, "electron_mass_within_layers_mₑ": 0.4, "electron_density_of_states_mass_mₑ": 0.55, "effective_density_of_conduction_states_at_300_K_per_cm3": 1e+19, "conduction_bottom_at": "zone-boundary point k = (1, 0, −0.5)", "distance_to_the_next_conduction_band_eV": 1.32, "hole_mass_mₑ": 1.0, "hole_masses_by_direction_mₑ": {"normal to the ab plane": 0.57, "along b": 1.1, "along a": 3.2}, "hole_mass_within_layers_mₑ": 1.7, "hole_density_of_states_mass_mₑ": 1.3, "effective_density_of_valence_states_at_300_K_per_cm3": 3.9e+19, "valence_top_at": "zone-boundary point k = (1, 0, 0)", "distance_to_the_next_valence_band_eV": 0.54}, "structure": {"cell": {"a": 9.73, "b": 6.449, "c": 7.49, "beta": 111.69}, "sites": [["Tl", "4i", 0.216, 0, 0.6531], ["Sr", "2a", 0, 0, 0], ["Te", "4i", 0.4108, 0, 0.2487], ["O", "4i", 0.2619, 0, 0.0066], ["O", "8j", 0.035, 0.2822, 0.2417]], "relaxed_in": "r²SCAN+rVV10", "starting_structure": "a calculated one from the Alexandria database"}, "ground_state": {"method": "r²SCAN+rVV10", "program": "dft", "energy_above_hull_meV_per_atom": 76, "magnetic_order": "none"}, "notes_on_the_results": {"notes": ["The remaining notes are on the crystal's structure and ground state.", "The crystal's relaxation moved far from the starting structure."]}, "run_times": {"this_property": ["r²SCAN+rVV10 single point with band energies, 5 runs (11 atoms, 48 k-points): from 8 s to 16 s (both of those: bands at 320 k-points) on 16 vCPUs (Intel Xeon), summing to 57 s.", "r²SCAN+rVV10 single point with band energies (11 atoms, 48 k-points, bands at 33 k-points): 21 s on 4 vCPUs (Intel Xeon).", "BoltzTraP2, band interpolation and Boltzmann transport (11 atoms, 2 bands, 599 irreducible k-points): 31 s on 4 vCPUs (AMD EPYC).", "Together these used 19 vCPU-minutes."]}}